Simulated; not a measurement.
{"formula": "Na4Np3VS8", "space_group": "R-3m", "property": "relaxed structure and formation energy", "method": {"name": "r²SCAN", "program": "dft", "known_error": "On compounds of Pa to Cm in our tests, with or without rVV10, it missed over 50 measured formation enthalpies by 0.07 to 0.08 eV per atom and 147 volumes by 2.2% on average."}, "notes": ["A learned potential took the relaxation's first steps, and DFT finished it. No distortion of lower symmetry was looked for, except any that an order of spins or orbitals brings, so the crystal may be unstable against one.", "The values with spin–orbit coupling rest on a further run, with no atom moved and the spins started along c. All the others leave it out. With Pa to Cm we haven't tested the coupling's effect on the formation energy against measurement, and it can differ much between functionals and between programs.", "The hull is built from a list of measured and predicted phases of these elements, in the same method. Most of those were relaxed by a learned potential and then loosely by DFT, which in a few left the potential's cell as it was.", "In our tests the cohesive energies of 22 transition metals missed by 0.4 eV per atom on average, and a compound carries its elements' errors in proportion.", "In our tests the cohesive energies of Th to Cm missed by up to 1 eV per atom.", "The states at the Fermi level are averaged over about 0.1 eV.", "A label such as Na1 counts that element's sites, in the structure's order.", "The formation energy is relative to bcc Na, α-Np, bcc V and orthorhombic S₈.", "Our list of phases has no other structure of this formula, so none was compared.", "A partly filled 5f shell has several states in r²SCAN, and a calculation can end in one that is up to 0.1 eV per atom above the lowest, with another gap and another ranking of the magnetic orders.", "The moments on neptunium are the spins alone, without the orbital moment, which opposes the spin and is usually as large or larger. The real moments on neptunium, and their order, may be quite different, or they may vanish.", "Neptunium has no stable isotope, so this crystal is radioactive.", "Without a U, r²SCAN can turn an insulating sulfide or selenide with moments into a metal, as r²SCAN did GaV₄S₈ in our tests, though most such metals had no gap in HSE06 either.", "r²SCAN can give a metal moments that are too large, or that the real one lacks, and can choose the wrong order."], "caution": "Some of these results are doubtful; see the notes after them.", "values": {"formation_energy_eV_per_atom": -1.763, "energy_above_hull_meV_per_atom": 20, "cohesive_energy_eV_per_atom": 4.62, "band_gap_eV": 0.0, "states_at_fermi_level_per_eV_per_atom": 0.17, "unenhanced_sommerfeld_coefficient_mJ_per_K2_per_mol_of_atoms": 0.41, "density_g_per_cm3": 5.13, "volume_Å3_per_atom": 22.46, "magnetic_order": "ferrimagnetic", "kind_of_order_is_decided_in_this_method": false, "net_moment_μB_per_formula_unit": 8.0, "formation_energy_with_spin_orbit_eV_per_atom": -1.742, "band_gap_with_spin_orbit_eV": 0.0, "states_at_fermi_level_with_spin_orbit_per_eV_per_atom": 0.17, "dimensions_of_bonding": 3, "is_polar": false, "nearest_neighbours_Å": {"V–S": 2.66, "Np–S": 2.76, "Na–S": 2.88}, "neighbours": {"Na1": "6 S at 2.99 Å [NaS₆ octahedron, angles 86 to 94°]", "Na2": "6 S (2 at 2.88 and 4 at 2.89 Å) [NaS₆ octahedron, angles 82 to 98°]", "Np": "6 S (4 at 2.76 and 2 at 2.77 Å) [NpS₆ octahedron, angles 85 to 95°]", "V": "6 S at 2.66 Å [VS₆ octahedron]", "S1": "3 Np at 2.77 Å and 3 Na at 2.88 Å", "S2": "1 V at 2.66 Å, 2 Np at 2.76 Å and 3 Na (2 at 2.89 and 1 at 2.99 Å)"}, "shortest_distances_of_other_pairs_Å": {"Na–Na": 3.95, "Np–Np": 3.95, "Np–V": 3.95}, "lowest_mixture_of_other_formulas": [{"formula": "NaNpS2", "space_group": "R-3m", "share_of_atoms": 0.5, "formation_energy_eV_per_atom": -1.927, "structure_is_from": "OQMD"}, {"formula": "Na2NpS3", "space_group": "C2/m", "share_of_atoms": 0.375, "formation_energy_eV_per_atom": -1.746, "structure_is_by_analogy": true}, {"formula": "VS", "space_group": "P6_3/mmc", "share_of_atoms": 0.125, "formation_energy_eV_per_atom": -1.319, "structure_is_from": "the Materials Project"}], "energy_above_that_mixture_meV_per_atom": 20}, "structure": {"cell": {"a": 7.895, "c": 19.971}, "sites": [["Na", "3a", 0, 0, 0], ["Na", "9e", 0.5, 0, 0], ["Np", "9d", 0.5, 0, 0.5], ["V", "3b", 0, 0, 0.5], ["S", "6c", 0, 0, 0.2453], ["S", "18h", 0.1607, 0.8393, 0.5751]], "relaxed_in": "r²SCAN", "before_relaxation": {"source": "a calculated one from the Alexandria database", "space_group": "R-3m", "cell": {"a": 7.786, "c": 20.099}, "sites": [["Na", "3a", 0, 0, 0], ["Na", "9e", 0.5, 0, 0], ["Np", "9d", 0.5, 0, 0.5], ["V", "3b", 0, 0, 0.5], ["S", "6c", 0, 0, 0.2439], ["S", "18h", 0.1585, 0.8415, 0.5735]]}}, "notes_on_the_results": {"notes": ["Through its 6 S, Na1 shares edges with 6 Na and 6 Np, and corners with 6 V. Through its 6 S, Na2 shares edges with 6 Na, 4 Np and 2 V, and corners with 6 Np. Through its 6 S, Np shares edges with 6 Na, 4 Np and 2 V, and corners with 6 Na. Through its 6 S, V shares edges with 6 Na and 6 Np, and corners with 6 Na.", "The magnetic order is undecided, since the lowest states are too close to rank with confidence.", "Its Fermi level lies about 0.3 eV below a gap of about 0.5 eV, with 1 hole between them for every 16 atoms. r²SCAN puts the filled 5f levels of neptunium too high and the empty ones too low, which can close a gap, and then makes its magnetic order unreliable."]}, "run_times": {"relaxation_and_ground_state": ["The learned potential PET-OMat, first guess at the structure, which DFT may not use (16 atoms): 8 s on 4 vCPUs (Intel Xeon).", "r²SCAN single point, 3 runs (16 atoms, spin-polarised): from 68 s to 1.8 min (both of those: 98 k-points, light settings) on 4 vCPUs (Intel Xeon), summing to 4.7 min.", "r²SCAN single point, 9 runs (spin-polarised): from 36 s (32 atoms, 49 k-points, light settings) to 3.5 min (32 atoms, 392 k-points) on 16 vCPUs (Intel Xeon), summing to 15 min.", "r²SCAN relaxation, 4 runs (spin-polarised): from 71 s (16 atoms, 5×5×5 k-mesh, 4 steps) to 4.6 min (16 atoms, 700 k-points, 4 steps) on 16 vCPUs (Intel Xeon), summing to 11 min.", "r²SCAN single point with band energies, 2 runs (16 atoms, 784 k-points, spin-polarised): 2.1 min (bands at 17 k-points) and 3.6 min (bands at 90 k-points) on 16 vCPUs (Intel Xeon).", "r²SCAN single point with density of states (16 atoms, 4×4×4 k-mesh, 8×8×8 k-mesh for the density of states, spin-polarised): 63 s on 16 vCPUs (Intel Xeon).", "r²SCAN+SOC single point with density of states (16 atoms, 4×4×4 k-mesh, 8×8×8 k-mesh for the density of states): 5.7 min on 16 vCPUs (Intel Xeon).", "Together these used 10 vCPU-hours."]}}